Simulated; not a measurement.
{"formula": "YInSe3", "space_group": "R3m", "property": "one free layer's structure and bands, and the energy to peel it off the crystal", "method": {"name": "r²SCAN+rVV10", "program": "dft", "known_error": "In our tests its exfoliation energies lay within the wide scatter of measurements for three crystals and 35% under the one measurement for a fourth, the gaps of 11 monolayers were on average a fifth narrower than tunnelling spectra give on a substrate (which itself narrows them), and the ionisation energies of three dichalcogenides were within 0.15 eV of the usual values on a substrate, so that with the narrow gaps their affinities came out 0.4 to 0.6 eV too large, while wide-gap BN's ionisation energy was 1.5 eV too small."}, "notes": ["A layer's two faces differ, and the crystal's layers all point one way, so the free layer's energy includes that of the field across it, which the crystal lacks.", "The layer is polar, so its ionisation energies and affinities are for its lower face and then its upper one, by the heights in its structure.", "The layer's values leave out spin–orbit coupling.", "The shortest contact between the crystal's layers is Se–Se.", "The layer was relaxed with about 14 Å of vacuum between its images, keeping its symmetry, and wasn't tested for distortions or unstable vibrations. Its cell is converged to about 0.3% by its stress, with any steps made between relaxations in fixed cells.", "The space group and the ground state are the bulk crystal's, as are the sizes of the errors in the later notes, though their warnings about the method hold for the layer too."], "caution": "Some of these results are doubtful; see the notes after them.", "values": {"exfoliation_energy_meV_per_Å2": 24.4, "exfoliation_energy_meV_per_atom": 72, "layer_band_gap_eV": 0.77, "layer_gap_is_direct": true, "layer_valence_top_at": "Γ", "layer_conduction_bottom_at": "Γ", "layer_ionisation_energy_eV": [5.11, 7.11], "layer_electron_affinity_eV": [4.34, 6.34], "layer_step_in_vacuum_level_eV": 2.0, "layer_magnetic_order": "none", "layer_thickness_between_outermost_nuclei_Å": 6.76, "layer_strain_when_freed_percent": 0.0, "layer_spacing_in_the_crystal_Å": 9.64, "shortest_contact_between_layers_Å": 3.75}, "structure": {"free_layer": {"layer_group_in_its_standard_setting": "p3m1", "cell": {"a": 4.138, "b": 4.138, "gamma": 120.0}, "columns": ["element", "x", "y", "height_Å"], "atoms": [["Y", 0.0, 0.0, 2.023], ["In", 0.3333, 0.6667, -2.209], ["Se", 0.6667, 0.3333, -3.379], ["Se", 0.3333, 0.6667, 0.286], ["Se", 0.6667, 0.3333, 3.379]], "relaxed_in": "r²SCAN+rVV10"}, "bulk_crystal": {"cell": {"a": 4.138, "c": 28.933}, "sites": [["Y", "3a", 0, 0, 0], ["In", "3a", 0, 0, 0.1876], ["Se", "3a", 0, 0, 0.2752], ["Se", "3a", 0, 0, 0.4822], ["Se", "3a", 0, 0, 0.7157]], "relaxed_in": "r²SCAN+rVV10", "starting_structure": "a calculated one from the Open Quantum Materials Database"}}, "ground_state": {"method": "r²SCAN+rVV10", "program": "dft", "energy_above_hull_meV_per_atom": 26, "magnetic_order": "none"}, "notes_on_the_results": {"notes": ["Where the edges lie is less sure than the gap, since other valleys may come close.", "The layer's gap in HSE06 isn't given, since that is set up only for a layer with a gap of its own whose two faces' vacuum levels differ by under 0.5 eV.", "The free layer's field may be why its gap is narrower than the crystal's. Its two edges would then lie towards opposite faces, and light might be only weakly absorbed between them. Neither was calculated.", "The remaining notes are on the crystal's structure and ground state.", "At its size, the gap in r²SCAN+rVV10 is typically 20 to 40% too narrow, by our tests, and can be under half the real one."]}, "run_times": {"this_property": ["r²SCAN+rVV10 single point, 6 runs (5 atoms): from 8 s to 16 s (both of those: 108 k-points) on 4 vCPUs (AMD EPYC), summing to 65 s.", "r²SCAN+rVV10 relaxation in a fixed cell (5 atoms, 36 k-points, cell with vacuum, 6 steps): 15 s on 4 vCPUs (AMD EPYC).", "r²SCAN+rVV10 single point with band energies, 2 runs (5 atoms, 64 k-points, cell with vacuum): 12 s (bands at 8 k-points) and 29 s (bands at 71 k-points) on 4 vCPUs (AMD EPYC).", "Together these used 8.1 vCPU-minutes."]}}